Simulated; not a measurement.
{"formula": "FeSn", "space_group": "P6/mmm", "property": "orbital make-up of the electronic states", "method": {"name": "r²SCAN, with Löwdin's projections of the states", "program": "our DFT code", "known_error": "In our tests on 61 crystals, our DFT code and VASP agreed within 0.05 eV on a centre and 1 point on a share nine times in ten, but another choice of orbitals often changes a share by 10 to 60% of itself, and typically moves a centre by 0.1 eV, or by 0.3 for an early metal's d and 0.7 for a metal's p."}, "notes": ["Our DFT code projects the states on free atoms' orbitals, made orthogonal by Löwdin's method, and our own script averages over energy, so counts and shares are approximate.", "A shell's centre is the mean energy of the middle 80% of its filled states, over all its element's atoms, and its marks are the means around their 10% and 90% points. Its count includes its share of the bonds, so a formally empty shell has one too.", "Energies are from the Fermi level, and states are counted down to −12 eV, or −17 for Sn 5s and Sn 5p. A shell may have gaps between its marks, so its centre is a mean and needn't be a level. Weight in a distant band can pull a mark far out, and the centre too.", "Densities of states are of both spins, and are converged to about 5%, except beside narrow peaks and in dips. Those at the Fermi level are averaged over about 0.1 eV, so beside a steep edge they take in its tail.", "The rest of the states lies in shells that aren't named, such as most elements' outer s, or in no orbital, as between the atoms. Most metals' empty p shells aren't projected on, so their neighbours' counts and shares take in part of that weight.", "These states are calculated without spin–orbit coupling, which would split Sn 5p.", "The remaining notes are on the crystal's structure and ground state.", "r²SCAN puts the magnetic metals Cr, Fe and Co too low in energy beside many of their compounds, so one that has been made can seem unstable, most of all where that element is among its competing phases. r²SCAN puts grey tin, the reference for Sn, about 0.1 eV per atom too far below white tin, the metal (against the real difference in Mehl et al., arXiv:2010.07168). So a metal's formation energy can be about 0.1 eV too high for each Sn atom, as our fit to measured intermetallics also finds, with a wide scatter. That changes its energy above the hull only where elemental Sn is a competing phase.", "r²SCAN can give a metal moments that are too large, or that the real one lacks, and can choose the wrong order."], "structure": {"cell": {"a": 5.31, "c": 4.515}, "sites": [["Fe", "3f", 0.5, 0, 0], ["Sn", "1a", 0, 0, 0], ["Sn", "2d", "1/3", "2/3", 0.5]], "relaxed_in": "r²SCAN", "starting_structure": "a measured one from the Crystallography Open Database"}, "values": {"filled_shells": {"Fe 3d": {"electrons_per_atom": 6.8, "centre_eV": -2.79, "lower_mark_eV": -4.6, "upper_mark_eV": -0.9}, "Sn 5s": {"electrons_per_atom": 1.5, "centre_eV": -7.93, "lower_mark_eV": -10.4, "upper_mark_eV": -3.4}, "Sn 5p": {"electrons_per_atom": 2.8, "centre_eV": -3.63, "lower_mark_eV": -7.5, "upper_mark_eV": -1.1}}, "states_at_the_fermi_level_per_eV_per_atom": 0.45, "mean_states_per_eV_per_atom_in_ranges_from_the_fermi_level": {"−1.5 to 0 eV": 0.64, "−0.3 to 0 eV": 0.57, "0 to 0.3 eV": 0.44, "0 to 1.5 eV": 0.8}, "shares_at_the_fermi_level_percent": {"Fe 3d": 54, "Sn 5p": 33, "Sn 5s": 7, "the rest": 6}, "states_at_the_fermi_level_per_eV_per_atom_of_its_element": {"Fe 3d": 0.48, "Sn 5s": 0.062, "Sn 5p": 0.3}}, "ground_state": {"method": "r²SCAN", "program": "our DFT code", "energy_above_hull_meV_per_atom": 69, "magnetic_order": "ferromagnetic"}, "notes_on_the_results": {"notes": ["Within 1.5 eV of the Fermi level the density of states, per eV and atom and averaged over about 0.1 eV, is highest (1.31) at +1.40 eV. Within 1.5 eV of the Fermi level it is lowest (0.43) at +0.05 eV."]}, "run_times": {"this_property": ["Our DFT code, r²SCAN single point with density of states (6 atoms, 8×8×8 k-mesh, 2,940-point k-mesh for the density of states, spin-polarised): 18 s on 16 vCPUs (AMD EPYC)."]}}